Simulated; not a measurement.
{"formula": "La3RhPd2InSn2", "space_group": "Amm2", "property": "relaxed structure and formation energy", "method": {"name": "r²SCAN", "program": "dft", "known_error": "On alloys and other crystals with few anions or none in our tests, it missed measured formation enthalpies by 0.05 eV per atom and volumes by 1.5% on average. Its competing phases and elements may have used any of our builds. Put on one zero, their energies agreed within 0.13 meV per atom in nine of ten, but about one magnetic run in fifty ended in another state."}, "notes": ["A learned potential took the relaxation's first steps, and DFT finished it. No distortion of lower symmetry was looked for, except any that an order of spins or orbitals brings, so the crystal may be unstable against one.", "The values with spin–orbit coupling rest on a further run, with no atom moved. All the others leave it out.", "The hull is built from a list of measured and predicted phases of these elements, in the same method. Most of those were relaxed by a learned potential and then loosely by DFT, which in a few left the potential's cell as it was.", "In our tests the cohesive energies of 22 transition metals missed by 0.4 eV per atom on average, and a compound carries its elements' errors in proportion.", "The states at the Fermi level are averaged over about 0.1 eV.", "A label such as La1 counts that element's sites, in the structure's order.", "Our list of phases has no other structure of this formula, so none was compared.", "r²SCAN puts grey tin, the reference for Sn, about 0.1 eV per atom too far below white tin, the metal (against the real difference in Mehl et al., arXiv:2010.07168). So a metal's formation energy can be about 0.1 eV too high for each Sn atom, as our fit to measured intermetallics also finds, with a wide scatter. That changes its energy above the hull only where elemental Sn is a competing phase."], "structure": {"cell": {"a": 4.259, "b": 13.221, "c": 7.601}, "sites": [["La", "2a", 0, 0, 0], ["La", "4d", 0, 0.2059, 0.3824], ["Rh", "2a", 0, 0, 0.6043], ["Pd", "4e", 0.5, 0.167, 0.0874], ["In", "2b", 0.5, 0, 0.3485], ["Sn", "4e", 0.5, 0.1221, 0.7072]], "relaxed_in": "r²SCAN", "before_relaxation": {"source": "a calculated one from the Open Quantum Materials Database", "space_group": "Amm2", "cell": {"a": 4.255, "b": 13.237, "c": 7.648}, "sites": [["La", "2a", 0, 0, 0], ["La", "4d", 0, 0.2059, 0.3847], ["Rh", "2a", 0, 0, 0.5993], ["Pd", "4e", 0.5, 0.1674, 0.0883], ["In", "2b", 0.5, 0, 0.345], ["Sn", "4e", 0.5, 0.1222, 0.7096]]}}, "values": {"formation_energy_eV_per_atom": -0.944, "energy_above_hull_meV_per_atom": 7, "cohesive_energy_eV_per_atom": 4.76, "band_gap_eV": 0.0, "states_at_fermi_level_per_eV_per_atom": 0.65, "unenhanced_sommerfeld_coefficient_mJ_per_K2_per_mol_of_atoms": 1.54, "density_g_per_cm3": 8.42, "volume_Å3_per_atom": 23.78, "magnetic_order": "none", "formation_energy_with_spin_orbit_eV_per_atom": -0.944, "band_gap_with_spin_orbit_eV": 0.0, "states_at_fermi_level_with_spin_orbit_per_eV_per_atom": 0.65, "dimensions_of_bonding": 3, "is_polar": true, "nearest_neighbours_Å": {"Rh–Sn": 2.78, "Rh–In": 2.88, "Pd–Sn": 2.93, "La–Rh": 3.01, "La–Pd": 3.13}, "neighbours": {"La1": "1 Rh at 3.01 Å, 4 Pd at 3.14 Å, 2 In at 3.40 Å, 4 Sn at 3.48 Å and 4 La (2 at 3.98 and 2 at 3.99 Å)", "La2": "4 Pd at 3.13 Å, 1 Rh at 3.20 Å, 4 Sn (2 at 3.39 and 2 at 3.44 Å), 2 In at 3.47 Å and 4 La (3 at 3.98 and 1 at 3.99 Å)", "Rh": "4 Sn at 2.78 Å, 2 In at 2.88 Å and 3 La (1 at 3.01 and 2 at 3.20 Å)", "Pd": "2 Sn at 2.93 and 2.95 Å, 1 In at 2.97 Å and 6 La (4 at 3.13 and 2 at 3.14 Å)", "In": "2 Rh at 2.88 Å, 2 Pd at 2.97 Å, 2 Sn at 3.17 Å and 6 La (2 at 3.40 and 4 at 3.47 Å)", "Sn": "2 Rh at 2.78 Å, 2 Pd at 2.93 and 2.95 Å, 1 In at 3.17 Å, 1 Sn at 3.23 Å and 6 La (2 at 3.39, 2 at 3.44 and 2 at 3.48 Å)"}, "lowest_mixture_of_other_formulas": [{"formula": "La3RhPd2Sn3", "space_group": "P-62m", "share_of_atoms": 0.667, "formation_energy_eV_per_atom": -0.993, "structure_is_from": "OQMD"}, {"formula": "LaPdIn", "space_group": "P-62m", "share_of_atoms": 0.222, "formation_energy_eV_per_atom": -0.886, "structure_is_from": "OQMD"}, {"formula": "LaRhIn", "space_group": "Pnma", "share_of_atoms": 0.111, "formation_energy_eV_per_atom": -0.824, "structure_is_by_analogy": true}], "energy_above_that_mixture_meV_per_atom": 7}, "notes_on_the_results": {"notes": ["The formation energy is relative to double hcp La, fcc Rh, fcc Pd (ferromagnetic in r²SCAN, unlike the real metal; the moments lower that metal by about 10 meV per Pd atom), tetragonal In and grey Sn.", "No lower state came from starting with parallel spins."]}, "run_times": {"relaxation_and_ground_state": ["The learned potential PET-MAD, first guess at the structure, which DFT may not use (9 atoms): 9 s on 4 vCPUs (Intel Xeon).", "r²SCAN single point, 5 runs (9 atoms): from 14 s (144 k-points, light settings) to 39 s (420 k-points) on 4 vCPUs (AMD EPYC), summing to 2.2 min.", "r²SCAN relaxation (9 atoms, 180 k-points, 5 steps): 16 s on 16 vCPUs (AMD EPYC).", "r²SCAN single point with band energies (9 atoms, 225 k-points, bands at 197 k-points): 17 s on 16 vCPUs (AMD EPYC).", "r²SCAN single point with density of states (9 atoms, 96 k-points, 768-point k-mesh for the density of states): 15 s on 16 vCPUs (AMD EPYC).", "r²SCAN+SOC single point with density of states (9 atoms, 96 k-points, 768-point k-mesh for the density of states): 46 s on 16 vCPUs (AMD EPYC).", "Together these used 34 vCPU-minutes."]}}